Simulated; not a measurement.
{"formula": "YMo2Ga4", "space_group": "I4/mmm", "property": "relaxed structure and formation energy", "method": {"name": "r²SCAN", "program": "dft", "known_error": "On alloys and other crystals with few anions or none in our tests, it missed measured formation enthalpies by 0.05 eV per atom and volumes by 1.5% on average. Its competing phases and elements may have used any of our builds. Put on one zero, their energies agreed within 0.13 meV per atom in nine of ten, but about one magnetic run in fifty ended in another state."}, "notes": ["A learned potential took the relaxation's first steps, and DFT finished it. No distortion of lower symmetry was looked for, except any that an order of spins or orbitals brings, so the crystal may be unstable against one.", "The hull is built from a list of measured and predicted phases of these elements, in the same method. Most of those were relaxed by a learned potential and then loosely by DFT, which in a few left the potential's cell as it was.", "In our tests the cohesive energies of 22 transition metals missed by 0.4 eV per atom on average, and a compound carries its elements' errors in proportion.", "The states at the Fermi level are averaged over about 0.1 eV.", "The formation energy is relative to hcp Y (ferromagnetic in r²SCAN, unlike the real metal; the moments lower that metal by about 40 meV per Y atom), bcc Mo and α-Ga.", "Our list of phases has no other structure of this formula, so none was compared."], "values": {"formation_energy_eV_per_atom": -0.405, "energy_above_hull_meV_per_atom": 32, "cohesive_energy_eV_per_atom": 4.22, "band_gap_eV": 0.0, "states_at_fermi_level_per_eV_per_atom": 0.45, "unenhanced_sommerfeld_coefficient_mJ_per_K2_per_mol_of_atoms": 1.06, "density_g_per_cm3": 7.92, "volume_Å3_per_atom": 16.77, "magnetic_order": "none", "dimensions_of_bonding": 3, "is_polar": false, "nearest_neighbours_Å": {"Ga–Ga": 2.55, "Mo–Mo": 2.69, "Y–Ga": 2.87}, "neighbours": {"Y": "12 Ga (4 at 2.87 and 8 at 3.24 Å)", "Mo": "2 Mo at 2.69 Å and 8 Ga at 2.75 Å", "Ga": "4 Ga (2 at 2.55 and 2 at 2.89 Å), 4 Mo at 2.75 Å and 3 Y (1 at 2.87 and 2 at 3.24 Å)"}, "shortest_distances_of_other_pairs_Å": {"Y–Mo": 3.57}, "lowest_mixture_of_other_formulas": [{"formula": "YGa2", "space_group": "P6/mmm", "share_of_atoms": 0.429, "formation_energy_eV_per_atom": -0.773, "structure_is_from": "the Materials Project"}, {"formula": "MoGa2", "space_group": "Cmcm", "share_of_atoms": 0.343, "formation_energy_eV_per_atom": -0.184, "structure_is_from": "Alexandria"}, {"formula": "Mo3Ga", "space_group": "Pm-3n", "share_of_atoms": 0.229, "formation_energy_eV_per_atom": -0.187, "structure_is_from": "the Materials Project"}], "energy_above_that_mixture_meV_per_atom": 32}, "structure": {"cell": {"a": 6.611, "c": 5.373}, "sites": [["Y", "2a", 0, 0, 0], ["Mo", "4d", 0, 0.5, 0.25], ["Ga", "8h", 0.3068, 0.3068, 0]], "relaxed_in": "r²SCAN", "before_relaxation": {"source": "a calculated one, made by putting other elements into a structure from the Materials Project or the Crystallography Open Database and relaxing it with the learned potential PET-OMat", "space_group": "I4/mmm", "cell": {"a": 6.663, "c": 5.4}, "sites": [["Y", "2a", 0, 0, 0], ["Mo", "4d", 0, 0.5, 0.25], ["Ga", "8h", 0.3051, 0.3051, 0]]}}, "notes_on_the_results": {"notes": ["No lower state came from starting with parallel or opposed spins."]}, "run_times": {"relaxation_and_ground_state": ["r²SCAN single point, 10 runs: from 7 s (7 atoms, 256 k-points, light settings) to 34 s (14 atoms, 128 k-points, spin-polarised, light settings) on 4 vCPUs (AMD EPYC), summing to 2.8 min.", "r²SCAN single point (14 atoms, 128 k-points, spin-polarised, light settings): 11 s on 16 vCPUs (AMD EPYC).", "r²SCAN relaxation (7 atoms, 7×7×7 k-mesh, 6 steps): 13 s on 4 vCPUs (AMD EPYC).", "r²SCAN relaxation (7 atoms, 9×9×9 k-mesh, 4 steps): 8 s on 16 vCPUs (AMD EPYC).", "r²SCAN single point with band energies (7 atoms, 360 k-points, bands at 163 k-points): 16 s on 4 vCPUs (AMD EPYC).", "Together these used 18 vCPU-minutes."]}}